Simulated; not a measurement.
{"series": "Cl atoms in place of O in amorphous In–Ga–Zn oxides in which Zn is 5/6 of the cations", "what_changes": "how much of the rest is Ga, in place of In, and the rate of cooling where the members' names differ in it", "about": "These values are gathered from the members' own records, and the series may have further members that aren't given here. A pair of members is compared in the methods that have both. The methods disagree on it if two put it in opposite orders, each by more than any stated margin, and it's otherwise too close to tell if one is within that margin. Signs are counted likewise. A percentage is null where the mean size is within the margin. Agreement between methods doesn't show that they're right.", "quantities": [{"quantity": "the mean over sites of the barrier of the lowest hop found at charge +1 (Cl moves to another place), in eV", "methods_and_checks": ["Plane-wave PAW DFT in our DFT code, in periodic amorphous cells of about 72 metal atoms that a learned potential quenched and r²SCAN relaxed. r²SCAN found the structures, and the hybrids are single points there. DD-PBE0 has 1/ε∞ of exact exchange, and HISS is a double range-separated hybrid. Each site is an O that was chosen at random, apart from its cell's others. \"HSE06, relaxed\" is no single point, but has each structure converged again in HSE06. At each charge DFT relaxed starting structures about the site. Where a first round of those gave a form of the wanted sort, with an even number of electrons, a learned potential proposed more. The lowest form of that sort was taken, which needn't be the lowest in the cell. Where hops were searched, it then settled, step by step, into any lower minimum that it reaches with its charge kept, either over less than 0.2 eV or, if that minimum is no hop away, by a way no higher than its lowest hop. The film wasn't annealed about it. At +1 it's the ion Cl⁻ at the chosen O's site, or within 2.5 Å of it. At −1, r²SCAN searched for a form that traps two further electrons on metals, of which one lies within 4.2 Å of that site or of the ion. Where there is none, or the level (+1/−1) lies over the conduction edge, it's a shallow donor as far as this search shows, and any such trap is at most metastable. Its starts had the ion at or beside its site, so that form and level are for an ion that has had no time to diffuse away. Parting into a neutral vacancy and a distant ion is often lower, and is estimated apart, where both were calculated. That adds the vacancy's formation energy to that of the added ion that is its cell's lowest in r²SCAN, with no interaction or barrier. Charge 0 wasn't searched, since all three traps of one electron that we tested gave it to the band in a larger cell. A hop moves the defect by over 1.5 Å, or changes which anions are bonded to each other. It keeps its charge all the way, and in r²SCAN has a barrier back of at least 0.15 eV. Ways on which the charge leaves for a band weren't aimed at, and don't count. A move of under 2.5 Å counts only if the ion both loses a metal and gains one. Changing places with an O was hardly searched. A hop may only cross the void that it's in, and leaving that can take several times as much, so the lowest doesn't show how mobile it is. Its hops were aimed at places between the film's atoms. Most leave its own site vacant, though an O may move in. Those by way of a second vacancy, which may be far lower, weren't searched. A hop's barrier is r²SCAN's highest saddle over the start, with no zero-point energy or correction for images. Where it has several, those within 0.1 eV of that one were tested too, and some lower ones, as where its prefactor is large. Its rate adds the waiting time over any of them that lengthens the wait by a quarter or more in some method. An untested one may still be the slowest. A rate is along that one way, and counts no time in any minimum but the start. A hop's end may fall further. A single hop may be undone, so these aren't the activation energies of diffusion. A hop is a site's lowest of its sort in r²SCAN, even where the defect would sooner ionise. A site has no value where none of that sort was converged, and may have none where its search suggests a lower one, so those that have one needn't be typical. Nor has it one in a method in which the hop is shallow, with a filled level at its start or a counted saddle over the conduction edge or within 0.3 eV of it. Of a site's hops that end with the same sort of bonds among anions, only the lowest counts, and none does where a lower way was left unjoined. Two sites that lead to one form and hop count once. The methods share their sites, so they can agree on a difference that is only the sites' scatter. At 14 sites of seven such defects in two compositions, r²SCAN's search was repeated with about twice the starts and paths. Two, of F and Cl in an O's place, found lower starts and hadn't ended. Of the others' 14 lowest barriers, eight stayed within 0.05 eV, and six fell, by 3 to 23%, so a lower hop is often missed. Converged again in cells four times as large, in r²SCAN at the lower cutoff, 13 barriers moved by 0.06 eV (root mean square; 4% of their mean), and one of them by about 20%. Another, which moves 26 atoms, didn't converge there. At the same structures, 94 r²SCAN barriers, none of them O₂'s, differed in VASP by 0.05 eV (root mean square; 4% of their mean), and the oxide ion's by 9%. Against the RPA at the same structures, 131 barriers of F, Cl, N₂ and the oxide ion differed by 8% in r²SCAN, 4% in HSE06, 5% in DD-PBE0 and 14% in HISS (root mean squares, over their mean of 1.3 eV). These defects' prefactors weren't tested, and nor was the harmonic approximation. We know of no measured barrier or rate that is surely this defect's, so these values are unchecked."], "members": [{"member": "In:Ga:Zn = 1:0:5, cooled at 30 K/ps", "note": "Over 4 of 6 sites, with a standard error of about 0.38. Those that have it needn't be typical.", "r²SCAN": 1.18, "HSE06": 1.23, "DD-PBE0": 1.23, "HISS": 1.33}, {"member": "In:Ga:Zn = 0:1:5, cooled at 30 K/ps", "note": "Over 7 of 7 sites, with a standard error of about 0.33.", "r²SCAN": 1.72, "HSE06": 1.78, "DD-PBE0": 1.78, "HISS": 1.82, "HSE06, relaxed": 1.78}], "agreement": {"margin": 0.54, "all methods": {"on_each_member's_sign": {"agree": 2, "disagree": 0}, "on_each_pair's_order": {"agree": 0, "disagree": 0, "too_close_to_tell": 1}}, "HSE06 against r²SCAN": {"on_each_member's_sign": {"agree": 2, "disagree": 0}, "on_each_pair's_order": {"agree": 0, "disagree": 0, "too_close_to_tell": 1}, "mean_difference": 0.055, "mean_absolute_difference_as_percent_of_the_mean_size": 3.8, "mean_absolute_difference_in_changes_between_members_as_percent_of_their_mean_size": null}, "DD-PBE0 against r²SCAN": {"on_each_member's_sign": {"agree": 2, "disagree": 0}, "on_each_pair's_order": {"agree": 0, "disagree": 0, "too_close_to_tell": 1}, "mean_difference": 0.055, "mean_absolute_difference_as_percent_of_the_mean_size": 3.8, "mean_absolute_difference_in_changes_between_members_as_percent_of_their_mean_size": null}, "HISS against r²SCAN": {"on_each_member's_sign": {"agree": 2, "disagree": 0}, "on_each_pair's_order": {"agree": 0, "disagree": 0, "too_close_to_tell": 1}, "mean_difference": 0.125, "mean_absolute_difference_as_percent_of_the_mean_size": 8.6, "mean_absolute_difference_in_changes_between_members_as_percent_of_their_mean_size": null}}}, {"quantity": "the mean over sites of log10 of the rate per second of the lowest hop found at charge +1 (Cl moves to another place), at 400 °C", "methods_and_checks": ["Plane-wave PAW DFT in our DFT code, in periodic amorphous cells of about 72 metal atoms that a learned potential quenched and r²SCAN relaxed. r²SCAN found the structures, and the hybrids are single points there. DD-PBE0 has 1/ε∞ of exact exchange, and HISS is a double range-separated hybrid. Each site is an O that was chosen at random, apart from its cell's others. \"HSE06, relaxed\" is no single point, but has each structure converged again in HSE06. At each charge DFT relaxed starting structures about the site. Where a first round of those gave a form of the wanted sort, with an even number of electrons, a learned potential proposed more. The lowest form of that sort was taken, which needn't be the lowest in the cell. Where hops were searched, it then settled, step by step, into any lower minimum that it reaches with its charge kept, either over less than 0.2 eV or, if that minimum is no hop away, by a way no higher than its lowest hop. The film wasn't annealed about it. At +1 it's the ion Cl⁻ at the chosen O's site, or within 2.5 Å of it. At −1, r²SCAN searched for a form that traps two further electrons on metals, of which one lies within 4.2 Å of that site or of the ion. Where there is none, or the level (+1/−1) lies over the conduction edge, it's a shallow donor as far as this search shows, and any such trap is at most metastable. Its starts had the ion at or beside its site, so that form and level are for an ion that has had no time to diffuse away. Parting into a neutral vacancy and a distant ion is often lower, and is estimated apart, where both were calculated. That adds the vacancy's formation energy to that of the added ion that is its cell's lowest in r²SCAN, with no interaction or barrier. Charge 0 wasn't searched, since all three traps of one electron that we tested gave it to the band in a larger cell. A hop moves the defect by over 1.5 Å, or changes which anions are bonded to each other. It keeps its charge all the way, and in r²SCAN has a barrier back of at least 0.15 eV. Ways on which the charge leaves for a band weren't aimed at, and don't count. A move of under 2.5 Å counts only if the ion both loses a metal and gains one. Changing places with an O was hardly searched. A hop may only cross the void that it's in, and leaving that can take several times as much, so the lowest doesn't show how mobile it is. Its hops were aimed at places between the film's atoms. Most leave its own site vacant, though an O may move in. Those by way of a second vacancy, which may be far lower, weren't searched. A hop's barrier is r²SCAN's highest saddle over the start, with no zero-point energy or correction for images. Where it has several, those within 0.1 eV of that one were tested too, and some lower ones, as where its prefactor is large. Its rate adds the waiting time over any of them that lengthens the wait by a quarter or more in some method. An untested one may still be the slowest. A rate is along that one way, and counts no time in any minimum but the start. A hop's end may fall further. A single hop may be undone, so these aren't the activation energies of diffusion. A hop is a site's lowest of its sort in r²SCAN, even where the defect would sooner ionise. A site has no value where none of that sort was converged, and may have none where its search suggests a lower one, so those that have one needn't be typical. Nor has it one in a method in which the hop is shallow, with a filled level at its start or a counted saddle over the conduction edge or within 0.3 eV of it. Of a site's hops that end with the same sort of bonds among anions, only the lowest counts, and none does where a lower way was left unjoined. Rates are from harmonic transition-state theory with quantum modes and no thermal expansion, times Skodje and Truhlar's tunnelling factor for a parabolic barrier. A prefactor is one saddle's rate divided by exp(−barrier/kT), so it includes the zero-point energy, which the barrier leaves out. Every method's rate has r²SCAN's prefactor, in which any other mode within 15 cm⁻¹ of zero counts as 15. Two sites that lead to one form and hop count once. The methods share their sites, so they can agree on a difference that is only the sites' scatter. At 14 sites of seven such defects in two compositions, r²SCAN's search was repeated with about twice the starts and paths. Two, of F and Cl in an O's place, found lower starts and hadn't ended. Of the others' 14 lowest barriers, eight stayed within 0.05 eV, and six fell, by 3 to 23%, so a lower hop is often missed. Converged again in cells four times as large, in r²SCAN at the lower cutoff, 13 barriers moved by 0.06 eV (root mean square; 4% of their mean), and one of them by about 20%. Another, which moves 26 atoms, didn't converge there. At the same structures, 94 r²SCAN barriers, none of them O₂'s, differed in VASP by 0.05 eV (root mean square; 4% of their mean), and the oxide ion's by 9%. Against the RPA at the same structures, 131 barriers of F, Cl, N₂ and the oxide ion differed by 8% in r²SCAN, 4% in HSE06, 5% in DD-PBE0 and 14% in HISS (root mean squares, over their mean of 1.3 eV). These defects' prefactors weren't tested, and nor was the harmonic approximation. We know of no measured barrier or rate that is surely this defect's, so these values are unchecked."], "members": [{"member": "In:Ga:Zn = 1:0:5, cooled at 30 K/ps", "note": "Over 4 of 6 sites, with a standard error of about 3.25. Those that have it needn't be typical.", "r²SCAN": 3.8, "HSE06": 3.5, "DD-PBE0": 3.5, "HISS": 2.8}, {"member": "In:Ga:Zn = 0:1:5, cooled at 30 K/ps", "note": "Over 6 of 7 sites, with a standard error of about 3.08.", "r²SCAN": -0.7, "HSE06": -1.2, "DD-PBE0": -1.3, "HISS": -1.6, "HSE06, relaxed": -1.2}], "agreement": {"margin": 4.6, "all methods": {"on_each_member's_sign": {"agree": 0, "disagree": 0, "too_close_to_tell": 2}, "on_each_pair's_order": {"agree": 0, "disagree": 0, "too_close_to_tell": 1}}, "HSE06 against r²SCAN": {"on_each_member's_sign": {"agree": 0, "disagree": 0, "too_close_to_tell": 2}, "on_each_pair's_order": {"agree": 0, "disagree": 0, "too_close_to_tell": 1}, "mean_difference": -0.4, "mean_absolute_difference_as_percent_of_the_mean_size": null, "mean_absolute_difference_in_changes_between_members_as_percent_of_their_mean_size": null}, "DD-PBE0 against r²SCAN": {"on_each_member's_sign": {"agree": 0, "disagree": 0, "too_close_to_tell": 2}, "on_each_pair's_order": {"agree": 0, "disagree": 0, "too_close_to_tell": 1}, "mean_difference": -0.45, "mean_absolute_difference_as_percent_of_the_mean_size": null, "mean_absolute_difference_in_changes_between_members_as_percent_of_their_mean_size": null}, "HISS against r²SCAN": {"on_each_member's_sign": {"agree": 0, "disagree": 0, "too_close_to_tell": 2}, "on_each_pair's_order": {"agree": 0, "disagree": 0, "too_close_to_tell": 1}, "mean_difference": -0.95, "mean_absolute_difference_as_percent_of_the_mean_size": null, "mean_absolute_difference_in_changes_between_members_as_percent_of_their_mean_size": null}}}, {"quantity": "the mean over sites of the level (+1/−1) from the conduction edge, in eV", "methods_and_checks": ["Plane-wave PAW DFT in our DFT code, in periodic amorphous cells of about 72 metal atoms that a learned potential quenched and r²SCAN relaxed. r²SCAN found the structures, and the hybrids are single points there. DD-PBE0 has 1/ε∞ of exact exchange, and HISS is a double range-separated hybrid. Each site is an O that was chosen at random, apart from its cell's others. \"HSE06, relaxed\" is no single point, but has each structure converged again in HSE06. At each charge DFT relaxed starting structures about the site. Where a first round of those gave a form of the wanted sort, with an even number of electrons, a learned potential proposed more. The lowest form of that sort was taken, which needn't be the lowest in the cell. Where hops were searched, it then settled, step by step, into any lower minimum that it reaches with its charge kept, either over less than 0.2 eV or, if that minimum is no hop away, by a way no higher than its lowest hop. The film wasn't annealed about it. At +1 it's the ion Cl⁻ at the chosen O's site, or within 2.5 Å of it. At −1, r²SCAN searched for a form that traps two further electrons on metals, of which one lies within 4.2 Å of that site or of the ion. Where there is none, or the level (+1/−1) lies over the conduction edge, it's a shallow donor as far as this search shows, and any such trap is at most metastable. Its starts had the ion at or beside its site, so that form and level are for an ion that has had no time to diffuse away. Parting into a neutral vacancy and a distant ion is often lower, and is estimated apart, where both were calculated. That adds the vacancy's formation energy to that of the added ion that is its cell's lowest in r²SCAN, with no interaction or barrier. Charge 0 wasn't searched, since all three traps of one electron that we tested gave it to the band in a larger cell. A formation energy has the Fermi level at the same method's conduction edge, counts Cl from ½Cl₂ and O from ½O₂ at rest, and has Kumagai and Oba's correction for a charge's images. A level (q/q′) is the Fermi level at which those charges' lowest forms tie. Unless they say otherwise, levels are counted from the same method's conduction edge in the perfect cell, with its atoms at rest, so a positive one is in the band. The valence edge is that cell's highest filled level, and a level under it means that the holes would rather be in the band. Two charges' forms may lie at different places, and what is calculated from both then includes the energy of that move. A site that has no such form, as one that traps nothing, has no value. Two sites that lead to one form count once. The methods share their sites, so they can agree on a difference that is only the sites' scatter. At 30 sites of ten such defects in three compositions, r²SCAN's search was repeated with up to twice the starts and other random shakes. Of their 55 forms, 51 kept their energy within 0.05 eV. The other four differed by 0.3 to 0.5 eV (20 to 35% of r²SCAN's mean gap), two each way, so a search can miss a lower form. The two that fell were among the five traps beside F or Cl, so the level (+1/−1) may well be too high, there by 0.15 eV. In cells four times as large, relaxed again in r²SCAN at the lower cutoff and with no new search, 55 formation energies moved by 0.13 eV, and 39 levels by 0.12 (root mean squares; both about 9% of that gap). Those of charged added O, of two holes and of two trapped electrons moved by up to 0.5. At the same structures, 16 r²SCAN levels differed in VASP by 0.04 eV, and 47 formation energies by 0.08 (root mean squares; 3 and 6% of that gap). At 15 sites this defect's formation energy at +1 was higher there, by 0.13 eV (9%) on average, for a reason that we haven't traced. From each method's conduction edge, 27 two-electron levels of added O, and of N, F or Cl in an O's place, lay on average 0.60 eV higher in r²SCAN than in the RPA with G₀W₀'s edge, and 0.42 higher in HSE06 (20 and 14% of G₀W₀'s gap). DD-PBE0's and HISS's differed from the RPA's by 2 and 4% of it (root mean squares). No energy or level of this defect in an amorphous film was compared with a measurement, so those and their trends with composition are unchecked. In crystals, the enthalpies of making ZnCl₂, GaCl₃ and InCl₃ from their metals' oxides and Cl₂, with O₂ given off, were compared with measured ones, at 298 K and with r²SCAN's harmonic modes. HSE06's were 0.06 eV off for each Cl (a root mean square; 25% of these small enthalpies), within our bar of 0.2 eV, r²SCAN's 28%, DD-PBE0's 24% and HISS's 9%. HSE06's changes between metals were off by 12% of the measured changes, within our bar of 50%. None has dispersion, which would lower these open crystals, so errors may cancel there. HSE06's gap of amorphous InGaZnO₄ is 21% under measured ones, and DD-PBE0's and HISS's are 8 to 9% over."], "members": [{"member": "In:Ga:Zn = 1:0:5, cooled at 30 K/ps", "note": "Over 4 of 6 sites, with a standard error of about 0.26. It leaves out the 1 at which r²SCAN found no trap. At 4 of the 4 the trap is shallow in r²SCAN, and a larger cell may not hold it. Hops were searched at 5 sites, which lets a form settle lower.", "r²SCAN": 1.27, "HSE06": 1.06, "DD-PBE0": 0.75, "HISS": 0.79, "HSE06, relaxed": 1.04}, {"member": "In:Ga:Zn = 0:1:5, cooled at 30 K/ps", "note": "Over 7 of 7 sites, with a standard error of about 0.17. At 4 of the 7 the trap is shallow in r²SCAN, and a larger cell may not hold it. Hops were searched at 7 sites, which lets a form settle lower.", "r²SCAN": 0.69, "HSE06": 0.46, "DD-PBE0": 0.03, "HISS": 0.2, "HSE06, relaxed": 0.44}], "agreement": {"margin": 0.37, "all methods": {"on_each_member's_sign": {"agree": 1, "disagree": 0, "too_close_to_tell": 1}, "on_each_pair's_order": {"agree": 1, "disagree": 0}}, "HSE06 against r²SCAN": {"on_each_member's_sign": {"agree": 2, "disagree": 0}, "on_each_pair's_order": {"agree": 1, "disagree": 0}, "mean_difference": -0.22, "mean_absolute_difference_as_percent_of_the_mean_size": 22.4, "mean_absolute_difference_in_changes_between_members_as_percent_of_their_mean_size": 3.4}, "DD-PBE0 against r²SCAN": {"on_each_member's_sign": {"agree": 1, "disagree": 0, "too_close_to_tell": 1}, "on_each_pair's_order": {"agree": 1, "disagree": 0}, "mean_difference": -0.59, "mean_absolute_difference_as_percent_of_the_mean_size": 60.2, "mean_absolute_difference_in_changes_between_members_as_percent_of_their_mean_size": 24.1}, "HISS against r²SCAN": {"on_each_member's_sign": {"agree": 1, "disagree": 0, "too_close_to_tell": 1}, "on_each_pair's_order": {"agree": 1, "disagree": 0}, "mean_difference": -0.485, "mean_absolute_difference_as_percent_of_the_mean_size": 49.5, "mean_absolute_difference_in_changes_between_members_as_percent_of_their_mean_size": 1.7}, "HSE06, relaxed against r²SCAN": {"on_each_member's_sign": {"agree": 2, "disagree": 0}, "on_each_pair's_order": {"agree": 1, "disagree": 0}, "mean_difference": -0.24, "mean_absolute_difference_as_percent_of_the_mean_size": 24.5, "mean_absolute_difference_in_changes_between_members_as_percent_of_their_mean_size": 3.4}}}, {"quantity": "the mean over sites of the formation energy at charge +1, in eV", "methods_and_checks": ["Plane-wave PAW DFT in our DFT code, in periodic amorphous cells of about 72 metal atoms that a learned potential quenched and r²SCAN relaxed. r²SCAN found the structures, and the hybrids are single points there. DD-PBE0 has 1/ε∞ of exact exchange, and HISS is a double range-separated hybrid. Each site is an O that was chosen at random, apart from its cell's others. \"HSE06, relaxed\" is no single point, but has each structure converged again in HSE06. At each charge DFT relaxed starting structures about the site. Where a first round of those gave a form of the wanted sort, with an even number of electrons, a learned potential proposed more. The lowest form of that sort was taken, which needn't be the lowest in the cell. Where hops were searched, it then settled, step by step, into any lower minimum that it reaches with its charge kept, either over less than 0.2 eV or, if that minimum is no hop away, by a way no higher than its lowest hop. The film wasn't annealed about it. At +1 it's the ion Cl⁻ at the chosen O's site, or within 2.5 Å of it. At −1, r²SCAN searched for a form that traps two further electrons on metals, of which one lies within 4.2 Å of that site or of the ion. Where there is none, or the level (+1/−1) lies over the conduction edge, it's a shallow donor as far as this search shows, and any such trap is at most metastable. Its starts had the ion at or beside its site, so that form and level are for an ion that has had no time to diffuse away. Parting into a neutral vacancy and a distant ion is often lower, and is estimated apart, where both were calculated. That adds the vacancy's formation energy to that of the added ion that is its cell's lowest in r²SCAN, with no interaction or barrier. Charge 0 wasn't searched, since all three traps of one electron that we tested gave it to the band in a larger cell. A formation energy has the Fermi level at the same method's conduction edge, counts Cl from ½Cl₂ and O from ½O₂ at rest, and has Kumagai and Oba's correction for a charge's images. A level (q/q′) is the Fermi level at which those charges' lowest forms tie. Unless they say otherwise, levels are counted from the same method's conduction edge in the perfect cell, with its atoms at rest, so a positive one is in the band. The valence edge is that cell's highest filled level, and a level under it means that the holes would rather be in the band. Two charges' forms may lie at different places, and what is calculated from both then includes the energy of that move. A site that has no such form, as one that traps nothing, has no value. Two sites that lead to one form count once. The methods share their sites, so they can agree on a difference that is only the sites' scatter. At 30 sites of ten such defects in three compositions, r²SCAN's search was repeated with up to twice the starts and other random shakes. Of their 55 forms, 51 kept their energy within 0.05 eV. The other four differed by 0.3 to 0.5 eV (20 to 35% of r²SCAN's mean gap), two each way, so a search can miss a lower form. The two that fell were among the five traps beside F or Cl, so the level (+1/−1) may well be too high, there by 0.15 eV. In cells four times as large, relaxed again in r²SCAN at the lower cutoff and with no new search, 55 formation energies moved by 0.13 eV, and 39 levels by 0.12 (root mean squares; both about 9% of that gap). Those of charged added O, of two holes and of two trapped electrons moved by up to 0.5. At the same structures, 16 r²SCAN levels differed in VASP by 0.04 eV, and 47 formation energies by 0.08 (root mean squares; 3 and 6% of that gap). At 15 sites this defect's formation energy at +1 was higher there, by 0.13 eV (9%) on average, for a reason that we haven't traced. From each method's conduction edge, 27 two-electron levels of added O, and of N, F or Cl in an O's place, lay on average 0.60 eV higher in r²SCAN than in the RPA with G₀W₀'s edge, and 0.42 higher in HSE06 (20 and 14% of G₀W₀'s gap). DD-PBE0's and HISS's differed from the RPA's by 2 and 4% of it (root mean squares). No energy or level of this defect in an amorphous film was compared with a measurement, so those and their trends with composition are unchecked. In crystals, the enthalpies of making ZnCl₂, GaCl₃ and InCl₃ from their metals' oxides and Cl₂, with O₂ given off, were compared with measured ones, at 298 K and with r²SCAN's harmonic modes. HSE06's were 0.06 eV off for each Cl (a root mean square; 25% of these small enthalpies), within our bar of 0.2 eV, r²SCAN's 28%, DD-PBE0's 24% and HISS's 9%. HSE06's changes between metals were off by 12% of the measured changes, within our bar of 50%. None has dispersion, which would lower these open crystals, so errors may cancel there. HSE06's gap of amorphous InGaZnO₄ is 21% under measured ones, and DD-PBE0's and HISS's are 8 to 9% over."], "members": [{"member": "In:Ga:Zn = 1:0:5, cooled at 30 K/ps", "note": "Over 5 of 6 sites, with a standard error of about 0.15. At 1 of the 6 sites r²SCAN found no trap for further electrons at the defect. Hops were searched at 5 sites, which lets a form settle lower.", "r²SCAN": 0.8, "HSE06": 1.08, "DD-PBE0": 1.38, "HISS": 1.36, "HSE06, relaxed": 1.09}, {"member": "In:Ga:Zn = 0:1:5, cooled at 30 K/ps", "note": "Over 7 of 7 sites, with a standard error of about 0.26. Hops were searched at 7 sites, which lets a form settle lower.", "r²SCAN": 1.08, "HSE06": 1.5, "DD-PBE0": 1.93, "HISS": 1.94, "HSE06, relaxed": 1.51}], "agreement": {"margin": 0.37, "all methods": {"on_each_member's_sign": {"agree": 2, "disagree": 0}, "on_each_pair's_order": {"agree": 0, "disagree": 0, "too_close_to_tell": 1}}, "HSE06 against r²SCAN": {"on_each_member's_sign": {"agree": 2, "disagree": 0}, "on_each_pair's_order": {"agree": 0, "disagree": 0, "too_close_to_tell": 1}, "mean_difference": 0.35, "mean_absolute_difference_as_percent_of_the_mean_size": 37.2, "mean_absolute_difference_in_changes_between_members_as_percent_of_their_mean_size": null}, "DD-PBE0 against r²SCAN": {"on_each_member's_sign": {"agree": 2, "disagree": 0}, "on_each_pair's_order": {"agree": 0, "disagree": 0, "too_close_to_tell": 1}, "mean_difference": 0.715, "mean_absolute_difference_as_percent_of_the_mean_size": 76.1, "mean_absolute_difference_in_changes_between_members_as_percent_of_their_mean_size": null}, "HISS against r²SCAN": {"on_each_member's_sign": {"agree": 2, "disagree": 0}, "on_each_pair's_order": {"agree": 0, "disagree": 0, "too_close_to_tell": 1}, "mean_difference": 0.71, "mean_absolute_difference_as_percent_of_the_mean_size": 75.5, "mean_absolute_difference_in_changes_between_members_as_percent_of_their_mean_size": null}, "HSE06, relaxed against r²SCAN": {"on_each_member's_sign": {"agree": 2, "disagree": 0}, "on_each_pair's_order": {"agree": 0, "disagree": 0, "too_close_to_tell": 1}, "mean_difference": 0.36, "mean_absolute_difference_as_percent_of_the_mean_size": 38.3, "mean_absolute_difference_in_changes_between_members_as_percent_of_their_mean_size": null}}}, {"quantity": "the mean over sites of the formation energy at charge −1, in eV", "methods_and_checks": ["Plane-wave PAW DFT in our DFT code, in periodic amorphous cells of about 72 metal atoms that a learned potential quenched and r²SCAN relaxed. r²SCAN found the structures, and the hybrids are single points there. DD-PBE0 has 1/ε∞ of exact exchange, and HISS is a double range-separated hybrid. Each site is an O that was chosen at random, apart from its cell's others. \"HSE06, relaxed\" is no single point, but has each structure converged again in HSE06. At each charge DFT relaxed starting structures about the site. Where a first round of those gave a form of the wanted sort, with an even number of electrons, a learned potential proposed more. The lowest form of that sort was taken, which needn't be the lowest in the cell. Where hops were searched, it then settled, step by step, into any lower minimum that it reaches with its charge kept, either over less than 0.2 eV or, if that minimum is no hop away, by a way no higher than its lowest hop. The film wasn't annealed about it. At +1 it's the ion Cl⁻ at the chosen O's site, or within 2.5 Å of it. At −1, r²SCAN searched for a form that traps two further electrons on metals, of which one lies within 4.2 Å of that site or of the ion. Where there is none, or the level (+1/−1) lies over the conduction edge, it's a shallow donor as far as this search shows, and any such trap is at most metastable. Its starts had the ion at or beside its site, so that form and level are for an ion that has had no time to diffuse away. Parting into a neutral vacancy and a distant ion is often lower, and is estimated apart, where both were calculated. That adds the vacancy's formation energy to that of the added ion that is its cell's lowest in r²SCAN, with no interaction or barrier. Charge 0 wasn't searched, since all three traps of one electron that we tested gave it to the band in a larger cell. A formation energy has the Fermi level at the same method's conduction edge, counts Cl from ½Cl₂ and O from ½O₂ at rest, and has Kumagai and Oba's correction for a charge's images. A level (q/q′) is the Fermi level at which those charges' lowest forms tie. Unless they say otherwise, levels are counted from the same method's conduction edge in the perfect cell, with its atoms at rest, so a positive one is in the band. The valence edge is that cell's highest filled level, and a level under it means that the holes would rather be in the band. Two charges' forms may lie at different places, and what is calculated from both then includes the energy of that move. A site that has no such form, as one that traps nothing, has no value. Two sites that lead to one form count once. The methods share their sites, so they can agree on a difference that is only the sites' scatter. At 30 sites of ten such defects in three compositions, r²SCAN's search was repeated with up to twice the starts and other random shakes. Of their 55 forms, 51 kept their energy within 0.05 eV. The other four differed by 0.3 to 0.5 eV (20 to 35% of r²SCAN's mean gap), two each way, so a search can miss a lower form. The two that fell were among the five traps beside F or Cl, so the level (+1/−1) may well be too high, there by 0.15 eV. In cells four times as large, relaxed again in r²SCAN at the lower cutoff and with no new search, 55 formation energies moved by 0.13 eV, and 39 levels by 0.12 (root mean squares; both about 9% of that gap). Those of charged added O, of two holes and of two trapped electrons moved by up to 0.5. At the same structures, 16 r²SCAN levels differed in VASP by 0.04 eV, and 47 formation energies by 0.08 (root mean squares; 3 and 6% of that gap). At 15 sites this defect's formation energy at +1 was higher there, by 0.13 eV (9%) on average, for a reason that we haven't traced. From each method's conduction edge, 27 two-electron levels of added O, and of N, F or Cl in an O's place, lay on average 0.60 eV higher in r²SCAN than in the RPA with G₀W₀'s edge, and 0.42 higher in HSE06 (20 and 14% of G₀W₀'s gap). DD-PBE0's and HISS's differed from the RPA's by 2 and 4% of it (root mean squares). No energy or level of this defect in an amorphous film was compared with a measurement, so those and their trends with composition are unchecked. In crystals, the enthalpies of making ZnCl₂, GaCl₃ and InCl₃ from their metals' oxides and Cl₂, with O₂ given off, were compared with measured ones, at 298 K and with r²SCAN's harmonic modes. HSE06's were 0.06 eV off for each Cl (a root mean square; 25% of these small enthalpies), within our bar of 0.2 eV, r²SCAN's 28%, DD-PBE0's 24% and HISS's 9%. HSE06's changes between metals were off by 12% of the measured changes, within our bar of 50%. None has dispersion, which would lower these open crystals, so errors may cancel there. HSE06's gap of amorphous InGaZnO₄ is 21% under measured ones, and DD-PBE0's and HISS's are 8 to 9% over."], "members": [{"member": "In:Ga:Zn = 1:0:5, cooled at 30 K/ps", "note": "Over 5 of 6 sites, with a standard error of about 0.46. At 1 of the 6 sites r²SCAN found no trap for further electrons at the defect. At 5 of the 5 the trap is shallow in r²SCAN, and a larger cell may not hold it. Hops were searched at 5 sites, which lets a form settle lower.", "r²SCAN": 3.34, "HSE06": 3.23, "DD-PBE0": 2.92, "HISS": 3.02, "HSE06, relaxed": 3.2}, {"member": "In:Ga:Zn = 0:1:5, cooled at 30 K/ps", "note": "Over 7 of 7 sites, with a standard error of about 0.23. At 4 of the 7 the trap is shallow in r²SCAN, and a larger cell may not hold it. Hops were searched at 7 sites, which lets a form settle lower.", "r²SCAN": 2.47, "HSE06": 2.41, "DD-PBE0": 1.99, "HISS": 2.35, "HSE06, relaxed": 2.39}], "agreement": {"margin": 0.64, "all methods": {"on_each_member's_sign": {"agree": 2, "disagree": 0}, "on_each_pair's_order": {"agree": 1, "disagree": 0}}, "HSE06 against r²SCAN": {"on_each_member's_sign": {"agree": 2, "disagree": 0}, "on_each_pair's_order": {"agree": 1, "disagree": 0}, "mean_difference": -0.085, "mean_absolute_difference_as_percent_of_the_mean_size": 2.9, "mean_absolute_difference_in_changes_between_members_as_percent_of_their_mean_size": 5.7}, "DD-PBE0 against r²SCAN": {"on_each_member's_sign": {"agree": 2, "disagree": 0}, "on_each_pair's_order": {"agree": 1, "disagree": 0}, "mean_difference": -0.45, "mean_absolute_difference_as_percent_of_the_mean_size": 15.5, "mean_absolute_difference_in_changes_between_members_as_percent_of_their_mean_size": 6.9}, "HISS against r²SCAN": {"on_each_member's_sign": {"agree": 2, "disagree": 0}, "on_each_pair's_order": {"agree": 1, "disagree": 0}, "mean_difference": -0.22, "mean_absolute_difference_as_percent_of_the_mean_size": 7.6, "mean_absolute_difference_in_changes_between_members_as_percent_of_their_mean_size": 23.0}, "HSE06, relaxed against r²SCAN": {"on_each_member's_sign": {"agree": 2, "disagree": 0}, "on_each_pair's_order": {"agree": 1, "disagree": 0}, "mean_difference": -0.11, "mean_absolute_difference_as_percent_of_the_mean_size": 3.8, "mean_absolute_difference_in_changes_between_members_as_percent_of_their_mean_size": 6.9}}}, {"quantity": "the mean over sites of the Fermi level at which the ion at charge +1 would take two electrons and part into a neutral vacancy and a distant ion, from the conduction edge, in eV", "methods_and_checks": ["Plane-wave PAW DFT in our DFT code, in periodic amorphous cells of about 72 metal atoms that a learned potential quenched and r²SCAN relaxed. r²SCAN found the structures, and the hybrids are single points there. DD-PBE0 has 1/ε∞ of exact exchange, and HISS is a double range-separated hybrid. Each site is an O that was chosen at random, apart from its cell's others. \"HSE06, relaxed\" is no single point, but has each structure converged again in HSE06. At each charge DFT relaxed starting structures about the site. Where a first round of those gave a form of the wanted sort, with an even number of electrons, a learned potential proposed more. The lowest form of that sort was taken, which needn't be the lowest in the cell. Where hops were searched, it then settled, step by step, into any lower minimum that it reaches with its charge kept, either over less than 0.2 eV or, if that minimum is no hop away, by a way no higher than its lowest hop. The film wasn't annealed about it. At +1 it's the ion Cl⁻ at the chosen O's site, or within 2.5 Å of it. At −1, r²SCAN searched for a form that traps two further electrons on metals, of which one lies within 4.2 Å of that site or of the ion. Where there is none, or the level (+1/−1) lies over the conduction edge, it's a shallow donor as far as this search shows, and any such trap is at most metastable. Its starts had the ion at or beside its site, so that form and level are for an ion that has had no time to diffuse away. Parting into a neutral vacancy and a distant ion is often lower, and is estimated apart, where both were calculated. That adds the vacancy's formation energy to that of the added ion that is its cell's lowest in r²SCAN, with no interaction or barrier. Charge 0 wasn't searched, since all three traps of one electron that we tested gave it to the band in a larger cell. A formation energy has the Fermi level at the same method's conduction edge, counts Cl from ½Cl₂ and O from ½O₂ at rest, and has Kumagai and Oba's correction for a charge's images. A level (q/q′) is the Fermi level at which those charges' lowest forms tie. Unless they say otherwise, levels are counted from the same method's conduction edge in the perfect cell, with its atoms at rest, so a positive one is in the band. The valence edge is that cell's highest filled level, and a level under it means that the holes would rather be in the band. Two charges' forms may lie at different places, and what is calculated from both then includes the energy of that move. A site that has no such form, as one that traps nothing, has no value. Two sites that lead to one form count once. The methods share their sites, so they can agree on a difference that is only the sites' scatter. At 30 sites of ten such defects in three compositions, r²SCAN's search was repeated with up to twice the starts and other random shakes. Of their 55 forms, 51 kept their energy within 0.05 eV. The other four differed by 0.3 to 0.5 eV (20 to 35% of r²SCAN's mean gap), two each way, so a search can miss a lower form. The two that fell were among the five traps beside F or Cl, so the level (+1/−1) may well be too high, there by 0.15 eV. In cells four times as large, relaxed again in r²SCAN at the lower cutoff and with no new search, 55 formation energies moved by 0.13 eV, and 39 levels by 0.12 (root mean squares; both about 9% of that gap). Those of charged added O, of two holes and of two trapped electrons moved by up to 0.5. At the same structures, 16 r²SCAN levels differed in VASP by 0.04 eV, and 47 formation energies by 0.08 (root mean squares; 3 and 6% of that gap). At 15 sites this defect's formation energy at +1 was higher there, by 0.13 eV (9%) on average, for a reason that we haven't traced. From each method's conduction edge, 27 two-electron levels of added O, and of N, F or Cl in an O's place, lay on average 0.60 eV higher in r²SCAN than in the RPA with G₀W₀'s edge, and 0.42 higher in HSE06 (20 and 14% of G₀W₀'s gap). DD-PBE0's and HISS's differed from the RPA's by 2 and 4% of it (root mean squares). No energy or level of this defect in an amorphous film was compared with a measurement, so those and their trends with composition are unchecked. In crystals, the enthalpies of making ZnCl₂, GaCl₃ and InCl₃ from their metals' oxides and Cl₂, with O₂ given off, were compared with measured ones, at 298 K and with r²SCAN's harmonic modes. HSE06's were 0.06 eV off for each Cl (a root mean square; 25% of these small enthalpies), within our bar of 0.2 eV, r²SCAN's 28%, DD-PBE0's 24% and HISS's 9%. HSE06's changes between metals were off by 12% of the measured changes, within our bar of 50%. None has dispersion, which would lower these open crystals, so errors may cancel there. HSE06's gap of amorphous InGaZnO₄ is 21% under measured ones, and DD-PBE0's and HISS's are 8 to 9% over."], "members": [{"member": "In:Ga:Zn = 1:0:5, cooled at 30 K/ps", "note": "Over 4 of 6 sites, with a standard error of about 0.09. Those that have it needn't be typical. At 3 of the 4 the vacancy is shallow in r²SCAN. Hops were searched at 5 sites, which lets a form settle lower.", "r²SCAN": 1.15, "HSE06": 0.95, "DD-PBE0": 0.64, "HISS": 0.72}, {"member": "In:Ga:Zn = 0:1:5, cooled at 30 K/ps", "note": "Over 6 of 7 sites, with a standard error of about 0.12. Hops were searched at 7 sites, which lets a form settle lower.", "r²SCAN": 0.48, "HSE06": 0.24, "DD-PBE0": -0.18, "HISS": -0.02, "HSE06, relaxed": 0.23}], "agreement": {"margin": 0.17, "all methods": {"on_each_member's_sign": {"agree": 1, "disagree": 1}, "on_each_pair's_order": {"agree": 1, "disagree": 0}}, "HSE06 against r²SCAN": {"on_each_member's_sign": {"agree": 2, "disagree": 0}, "on_each_pair's_order": {"agree": 1, "disagree": 0}, "mean_difference": -0.22, "mean_absolute_difference_as_percent_of_the_mean_size": 27.0, "mean_absolute_difference_in_changes_between_members_as_percent_of_their_mean_size": 6.0}, "DD-PBE0 against r²SCAN": {"on_each_member's_sign": {"agree": 1, "disagree": 1}, "on_each_pair's_order": {"agree": 1, "disagree": 0}, "mean_difference": -0.585, "mean_absolute_difference_as_percent_of_the_mean_size": 71.8, "mean_absolute_difference_in_changes_between_members_as_percent_of_their_mean_size": 22.4}, "HISS against r²SCAN": {"on_each_member's_sign": {"agree": 1, "disagree": 0, "too_close_to_tell": 1}, "on_each_pair's_order": {"agree": 1, "disagree": 0}, "mean_difference": -0.465, "mean_absolute_difference_as_percent_of_the_mean_size": 57.1, "mean_absolute_difference_in_changes_between_members_as_percent_of_their_mean_size": 10.4}}}, {"quantity": "the mean over sites of the energy of filling the same site's vacancy from ½Cl₂, from charge 0 to +1, with electrons at the conduction edge, in eV", "methods_and_checks": ["Plane-wave PAW DFT in our DFT code, in periodic amorphous cells of about 72 metal atoms that a learned potential quenched and r²SCAN relaxed. r²SCAN found the structures, and the hybrids are single points there. DD-PBE0 has 1/ε∞ of exact exchange, and HISS is a double range-separated hybrid. Each site is an O that was chosen at random, apart from its cell's others. \"HSE06, relaxed\" is no single point, but has each structure converged again in HSE06. At each charge DFT relaxed starting structures about the site. Where a first round of those gave a form of the wanted sort, with an even number of electrons, a learned potential proposed more. The lowest form of that sort was taken, which needn't be the lowest in the cell. Where hops were searched, it then settled, step by step, into any lower minimum that it reaches with its charge kept, either over less than 0.2 eV or, if that minimum is no hop away, by a way no higher than its lowest hop. The film wasn't annealed about it. At +1 it's the ion Cl⁻ at the chosen O's site, or within 2.5 Å of it. At −1, r²SCAN searched for a form that traps two further electrons on metals, of which one lies within 4.2 Å of that site or of the ion. Where there is none, or the level (+1/−1) lies over the conduction edge, it's a shallow donor as far as this search shows, and any such trap is at most metastable. Its starts had the ion at or beside its site, so that form and level are for an ion that has had no time to diffuse away. Parting into a neutral vacancy and a distant ion is often lower, and is estimated apart, where both were calculated. That adds the vacancy's formation energy to that of the added ion that is its cell's lowest in r²SCAN, with no interaction or barrier. Charge 0 wasn't searched, since all three traps of one electron that we tested gave it to the band in a larger cell. A formation energy has the Fermi level at the same method's conduction edge, counts Cl from ½Cl₂ and O from ½O₂ at rest, and has Kumagai and Oba's correction for a charge's images. A level (q/q′) is the Fermi level at which those charges' lowest forms tie. Unless they say otherwise, levels are counted from the same method's conduction edge in the perfect cell, with its atoms at rest, so a positive one is in the band. The valence edge is that cell's highest filled level, and a level under it means that the holes would rather be in the band. Two charges' forms may lie at different places, and what is calculated from both then includes the energy of that move. A site that has no such form, as one that traps nothing, has no value. Two sites that lead to one form count once. The methods share their sites, so they can agree on a difference that is only the sites' scatter. At 30 sites of ten such defects in three compositions, r²SCAN's search was repeated with up to twice the starts and other random shakes. Of their 55 forms, 51 kept their energy within 0.05 eV. The other four differed by 0.3 to 0.5 eV (20 to 35% of r²SCAN's mean gap), two each way, so a search can miss a lower form. The two that fell were among the five traps beside F or Cl, so the level (+1/−1) may well be too high, there by 0.15 eV. In cells four times as large, relaxed again in r²SCAN at the lower cutoff and with no new search, 55 formation energies moved by 0.13 eV, and 39 levels by 0.12 (root mean squares; both about 9% of that gap). Those of charged added O, of two holes and of two trapped electrons moved by up to 0.5. At the same structures, 16 r²SCAN levels differed in VASP by 0.04 eV, and 47 formation energies by 0.08 (root mean squares; 3 and 6% of that gap). At 15 sites this defect's formation energy at +1 was higher there, by 0.13 eV (9%) on average, for a reason that we haven't traced. From each method's conduction edge, 27 two-electron levels of added O, and of N, F or Cl in an O's place, lay on average 0.60 eV higher in r²SCAN than in the RPA with G₀W₀'s edge, and 0.42 higher in HSE06 (20 and 14% of G₀W₀'s gap). DD-PBE0's and HISS's differed from the RPA's by 2 and 4% of it (root mean squares). No energy or level of this defect in an amorphous film was compared with a measurement, so those and their trends with composition are unchecked. In crystals, the enthalpies of making ZnCl₂, GaCl₃ and InCl₃ from their metals' oxides and Cl₂, with O₂ given off, were compared with measured ones, at 298 K and with r²SCAN's harmonic modes. HSE06's were 0.06 eV off for each Cl (a root mean square; 25% of these small enthalpies), within our bar of 0.2 eV, r²SCAN's 28%, DD-PBE0's 24% and HISS's 9%. HSE06's changes between metals were off by 12% of the measured changes, within our bar of 50%. None has dispersion, which would lower these open crystals, so errors may cancel there. HSE06's gap of amorphous InGaZnO₄ is 21% under measured ones, and DD-PBE0's and HISS's are 8 to 9% over."], "members": [{"member": "In:Ga:Zn = 1:0:5, cooled at 30 K/ps", "note": "Over 4 of 6 sites, with a standard error of about 0.11. Those that have it needn't be typical. Hops were searched at 5 sites, which lets a form settle lower.", "r²SCAN": -2.83, "HSE06": -2.34, "DD-PBE0": -2.06, "HISS": -2.53}, {"member": "In:Ga:Zn = 0:1:5, cooled at 30 K/ps", "note": "Over 6 of 7 sites, with a standard error of about 0.19. Hops were searched at 7 sites, which lets a form settle lower.", "r²SCAN": -2.51, "HSE06": -1.93, "DD-PBE0": -1.58, "HISS": -1.89, "HSE06, relaxed": -1.91}], "agreement": {"margin": 0.27, "all methods": {"on_each_member's_sign": {"agree": 2, "disagree": 0}, "on_each_pair's_order": {"agree": 1, "disagree": 0}}, "HSE06 against r²SCAN": {"on_each_member's_sign": {"agree": 2, "disagree": 0}, "on_each_pair's_order": {"agree": 1, "disagree": 0}, "mean_difference": 0.535, "mean_absolute_difference_as_percent_of_the_mean_size": 20.0, "mean_absolute_difference_in_changes_between_members_as_percent_of_their_mean_size": 28.1}, "DD-PBE0 against r²SCAN": {"on_each_member's_sign": {"agree": 2, "disagree": 0}, "on_each_pair's_order": {"agree": 1, "disagree": 0}, "mean_difference": 0.85, "mean_absolute_difference_as_percent_of_the_mean_size": 31.8, "mean_absolute_difference_in_changes_between_members_as_percent_of_their_mean_size": 50.0}, "HISS against r²SCAN": {"on_each_member's_sign": {"agree": 2, "disagree": 0}, "on_each_pair's_order": {"agree": 1, "disagree": 0}, "mean_difference": 0.46, "mean_absolute_difference_as_percent_of_the_mean_size": 17.2, "mean_absolute_difference_in_changes_between_members_as_percent_of_their_mean_size": 100.0}}}, {"quantity": "the mean over sites of the energy of filling the same site's vacancy from ½Cl₂, from charge +2 to +1, with electrons at the conduction edge, in eV", "methods_and_checks": ["Plane-wave PAW DFT in our DFT code, in periodic amorphous cells of about 72 metal atoms that a learned potential quenched and r²SCAN relaxed. r²SCAN found the structures, and the hybrids are single points there. DD-PBE0 has 1/ε∞ of exact exchange, and HISS is a double range-separated hybrid. Each site is an O that was chosen at random, apart from its cell's others. \"HSE06, relaxed\" is no single point, but has each structure converged again in HSE06. At each charge DFT relaxed starting structures about the site. Where a first round of those gave a form of the wanted sort, with an even number of electrons, a learned potential proposed more. The lowest form of that sort was taken, which needn't be the lowest in the cell. Where hops were searched, it then settled, step by step, into any lower minimum that it reaches with its charge kept, either over less than 0.2 eV or, if that minimum is no hop away, by a way no higher than its lowest hop. The film wasn't annealed about it. At +1 it's the ion Cl⁻ at the chosen O's site, or within 2.5 Å of it. At −1, r²SCAN searched for a form that traps two further electrons on metals, of which one lies within 4.2 Å of that site or of the ion. Where there is none, or the level (+1/−1) lies over the conduction edge, it's a shallow donor as far as this search shows, and any such trap is at most metastable. Its starts had the ion at or beside its site, so that form and level are for an ion that has had no time to diffuse away. Parting into a neutral vacancy and a distant ion is often lower, and is estimated apart, where both were calculated. That adds the vacancy's formation energy to that of the added ion that is its cell's lowest in r²SCAN, with no interaction or barrier. Charge 0 wasn't searched, since all three traps of one electron that we tested gave it to the band in a larger cell. A formation energy has the Fermi level at the same method's conduction edge, counts Cl from ½Cl₂ and O from ½O₂ at rest, and has Kumagai and Oba's correction for a charge's images. A level (q/q′) is the Fermi level at which those charges' lowest forms tie. Unless they say otherwise, levels are counted from the same method's conduction edge in the perfect cell, with its atoms at rest, so a positive one is in the band. The valence edge is that cell's highest filled level, and a level under it means that the holes would rather be in the band. Two charges' forms may lie at different places, and what is calculated from both then includes the energy of that move. A site that has no such form, as one that traps nothing, has no value. Two sites that lead to one form count once. The methods share their sites, so they can agree on a difference that is only the sites' scatter. At 30 sites of ten such defects in three compositions, r²SCAN's search was repeated with up to twice the starts and other random shakes. Of their 55 forms, 51 kept their energy within 0.05 eV. The other four differed by 0.3 to 0.5 eV (20 to 35% of r²SCAN's mean gap), two each way, so a search can miss a lower form. The two that fell were among the five traps beside F or Cl, so the level (+1/−1) may well be too high, there by 0.15 eV. In cells four times as large, relaxed again in r²SCAN at the lower cutoff and with no new search, 55 formation energies moved by 0.13 eV, and 39 levels by 0.12 (root mean squares; both about 9% of that gap). Those of charged added O, of two holes and of two trapped electrons moved by up to 0.5. At the same structures, 16 r²SCAN levels differed in VASP by 0.04 eV, and 47 formation energies by 0.08 (root mean squares; 3 and 6% of that gap). At 15 sites this defect's formation energy at +1 was higher there, by 0.13 eV (9%) on average, for a reason that we haven't traced. From each method's conduction edge, 27 two-electron levels of added O, and of N, F or Cl in an O's place, lay on average 0.60 eV higher in r²SCAN than in the RPA with G₀W₀'s edge, and 0.42 higher in HSE06 (20 and 14% of G₀W₀'s gap). DD-PBE0's and HISS's differed from the RPA's by 2 and 4% of it (root mean squares). No energy or level of this defect in an amorphous film was compared with a measurement, so those and their trends with composition are unchecked. In crystals, the enthalpies of making ZnCl₂, GaCl₃ and InCl₃ from their metals' oxides and Cl₂, with O₂ given off, were compared with measured ones, at 298 K and with r²SCAN's harmonic modes. HSE06's were 0.06 eV off for each Cl (a root mean square; 25% of these small enthalpies), within our bar of 0.2 eV, r²SCAN's 28%, DD-PBE0's 24% and HISS's 9%. HSE06's changes between metals were off by 12% of the measured changes, within our bar of 50%. None has dispersion, which would lower these open crystals, so errors may cancel there. HSE06's gap of amorphous InGaZnO₄ is 21% under measured ones, and DD-PBE0's and HISS's are 8 to 9% over."], "members": [{"member": "In:Ga:Zn = 1:0:5, cooled at 30 K/ps", "note": "Over 4 of 6 sites, with a standard error of about 0.17. Those that have it needn't be typical. Hops were searched at 5 sites, which lets a form settle lower.", "r²SCAN": -2.15, "HSE06": -2.07, "DD-PBE0": -2.42, "HISS": -2.78}, {"member": "In:Ga:Zn = 0:1:5, cooled at 30 K/ps", "note": "Over 6 of 7 sites, with a standard error of about 0.25. Hops were searched at 7 sites, which lets a form settle lower.", "r²SCAN": -2.93, "HSE06": -2.92, "DD-PBE0": -3.47, "HISS": -3.57, "HSE06, relaxed": -2.93}], "agreement": {"margin": 0.36, "all methods": {"on_each_member's_sign": {"agree": 2, "disagree": 0}, "on_each_pair's_order": {"agree": 1, "disagree": 0}}, "HSE06 against r²SCAN": {"on_each_member's_sign": {"agree": 2, "disagree": 0}, "on_each_pair's_order": {"agree": 1, "disagree": 0}, "mean_difference": 0.045, "mean_absolute_difference_as_percent_of_the_mean_size": 1.8, "mean_absolute_difference_in_changes_between_members_as_percent_of_their_mean_size": 9.0}, "DD-PBE0 against r²SCAN": {"on_each_member's_sign": {"agree": 2, "disagree": 0}, "on_each_pair's_order": {"agree": 1, "disagree": 0}, "mean_difference": -0.405, "mean_absolute_difference_as_percent_of_the_mean_size": 15.9, "mean_absolute_difference_in_changes_between_members_as_percent_of_their_mean_size": 34.6}, "HISS against r²SCAN": {"on_each_member's_sign": {"agree": 2, "disagree": 0}, "on_each_pair's_order": {"agree": 1, "disagree": 0}, "mean_difference": -0.635, "mean_absolute_difference_as_percent_of_the_mean_size": 25.0, "mean_absolute_difference_in_changes_between_members_as_percent_of_their_mean_size": 1.3}}}]}